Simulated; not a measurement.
{"formula": "BaAuZn", "space_group": "C2/m", "property": "orbital make-up of the electronic states", "method": {"name": "r²SCAN, with Löwdin's projections of the states", "program": "our DFT code", "known_error": "In our tests on 61 crystals, our DFT code and VASP agreed within 0.05 eV on a centre and 1 point on a share nine times in ten, but another choice of orbitals often changes a share by 10 to 60% of itself, and typically moves a centre by 0.1 eV, or by 0.3 for an early metal's d and 0.7 for a metal's p."}, "notes": ["Our DFT code projects the states on free atoms' orbitals, made orthogonal by Löwdin's method, and our own script averages over energy, so counts and shares are approximate.", "A shell's centre is the mean energy of the middle 80% of its filled states, over all its element's atoms, and its marks are the means around their 10% and 90% points. Its count includes its share of the bonds, so a formally empty shell has one too.", "In our tests against measurement (in arXiv:1505.05245 and arXiv:2007.11150), r²SCAN put the d states of Zn and Cd 1.6 to 3.2 eV too high.", "Energies are from the Fermi level, and states are counted down to −12 eV, or −17 for Ba 5p and Zn 3d. A shell may have gaps between its marks, so its centre is a mean and needn't be a level. Weight in a distant band can pull a mark far out, and the centre too.", "Densities of states are of both spins, and are converged to about 5%, except beside narrow peaks and in dips. Those at the Fermi level are averaged over about 0.1 eV, so beside a steep edge they take in its tail.", "The empty d shell of Ba is projected on for the shares, and not for the counts.", "The d shell of Ba is wide enough to take in part of the neighbours' states, so its weight at the Fermi level can be too high.", "These states are calculated without spin–orbit coupling, which would split Au 5d and Ba 5p."], "caution": "Some of these results are doubtful; see the notes after them.", "values": {"filled_shells": {"Ba 5p": {"electrons_per_atom": 6.0, "centre_eV": -14.08, "lower_mark_eV": -14.3, "upper_mark_eV": -13.8}, "Au 5d": {"electrons_per_atom": 9.8, "centre_eV": -4.72, "lower_mark_eV": -5.6, "upper_mark_eV": -4.1}, "Zn 3d": {"electrons_per_atom": 10.0, "centre_eV": -7.44, "lower_mark_eV": -7.6, "upper_mark_eV": -7.0}}, "states_at_the_fermi_level_per_eV_per_atom": 0.58, "mean_states_per_eV_per_atom_in_ranges_from_the_fermi_level": {"−1.5 to 0 eV": 0.36, "−0.3 to 0 eV": 0.6, "0 to 0.3 eV": 0.54, "0 to 1.5 eV": 0.64}, "shares_at_the_fermi_level_percent": {"Ba 5d": 47, "Au 5d": 3, "the rest": 49}, "states_at_the_fermi_level_per_eV_per_atom_of_its_element": {"Ba 5d": 0.83, "Au 5d": 0.056, "Zn 3d": 0.004}}, "structure": {"cell": {"a": 11.78, "b": 4.461, "c": 7.769, "beta": 126.34}, "sites": [["Ba", "4i", 0.0587, 0, 0.2972], ["Au", "4i", 0.3398, 0, 0.2905], ["Zn", "4i", 0.2944, 0, 0.9033]], "relaxed_in": "r²SCAN", "starting_structure": "a guess, made by putting other elements into a known structure and scaling its cell"}, "ground_state": {"method": "r²SCAN", "program": "our DFT code", "energy_above_hull_meV_per_atom": 43, "magnetic_order": "none"}, "notes_on_the_results": {"notes": ["Within 1.5 eV of the Fermi level the density of states, per eV and atom and averaged over about 0.1 eV, is highest (0.88) at the upper end of that range. Within 1.5 eV of the Fermi level it is lowest (0.19) at −1.45 eV.", "The rest of the states lies in shells that aren't named, such as most elements' outer s, or in no orbital, as between the atoms. At the Fermi level it is so large that the named shells are a poor description. Most metals' empty p shells aren't projected on, so their neighbours' counts and shares take in part of that weight.", "The remaining notes are on the crystal's structure and ground state.", "The crystal's relaxation moved far from the starting structure.", "Another structure of this formula, one from OQMD in space group P6_3/mmc, lies 42 meV per atom below the crystal."]}, "run_times": {"this_property": ["Our DFT code, r²SCAN single point with density of states, 2 runs (6 atoms, 9×9×9 k-mesh, 16×16×16 k-mesh for the density of states): 74 to 76 s each on 16 vCPUs (Intel Xeon).", "Of these, the runs added for the analysis of the shells (methods run: r²SCAN) used 20 vCPU-minutes.", "Of these, the runs added for the analysis of the Fermi level (methods run: r²SCAN) used 20 vCPU-minutes.", "A calculation may also rest on runs that weren't added for it."]}}